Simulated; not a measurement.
{"formula": "Ca2Zn6In", "space_group": "P-3m1", "property": "relaxed structure and formation energy", "method": {"name": "r²SCAN", "program": "dft", "known_error": "On alloys and other crystals with few anions or none in our tests, it missed measured formation enthalpies by 0.05 eV per atom and volumes by 1.5% on average. Its competing phases and elements may have used any of our builds. Put on one zero, their energies agreed within 0.13 meV per atom in nine of ten, but about one magnetic run in fifty ended in another state."}, "notes": ["A learned potential took the relaxation's first steps, and DFT finished it. No distortion of lower symmetry was looked for, except any that an order of spins or orbitals brings, so the crystal may be unstable against one.", "The hull is built from a list of measured and predicted phases of these elements, in the same method. Most of those were relaxed by a learned potential and then loosely by DFT, which in a few left the potential's cell as it was.", "The states at the Fermi level are averaged over about 0.1 eV.", "The formation energy is relative to fcc Ca, hcp Zn and tetragonal In.", "Our list of phases has no other structure of this formula, so none was compared."], "structure": {"cell": {"a": 5.784, "c": 6.016}, "sites": [["Ca", "2d", "1/3", "2/3", 0.1479], ["Zn", "6i", 0.1833, 0.8167, 0.6473], ["In", "1a", 0, 0, 0]], "relaxed_in": "r²SCAN", "before_relaxation": {"source": "a calculated one from the Alexandria database", "space_group": "P-3m1", "cell": {"a": 5.83, "c": 6.139}, "sites": [["Ca", "2d", "1/3", "2/3", 0.1454], ["Zn", "6i", 0.1812, 0.8188, 0.6488], ["In", "1a", 0, 0, 0]]}}, "values": {"formation_energy_eV_per_atom": -0.276, "energy_above_hull_meV_per_atom": 56, "cohesive_energy_eV_per_atom": 1.99, "band_gap_eV": 0.0, "states_at_fermi_level_per_eV_per_atom": 0.32, "unenhanced_sommerfeld_coefficient_mJ_per_K2_per_mol_of_atoms": 0.75, "density_g_per_cm3": 5.6, "volume_Å3_per_atom": 19.37, "magnetic_order": "none", "dimensions_of_bonding": 3, "is_polar": false, "nearest_neighbours_Å": {"Zn–Zn": 2.55, "Zn–In": 2.81, "Ca–Zn": 3.15}, "neighbours": {"Ca": "12 Zn (6 at 3.15, 3 at 3.36 and 3 at 3.37 Å), 3 In at 3.46 Å and 3 Ca at 3.78 Å", "Zn": "6 Zn (2 at 2.55, 2 at 2.60 and 2 at 3.18 Å), 1 In at 2.81 Å and 4 Ca (2 at 3.15, 1 at 3.36 and 1 at 3.37 Å)", "In": "6 Zn at 2.81 Å and 6 Ca at 3.46 Å [icosahedron]"}, "lowest_mixture_of_other_formulas": [{"formula": "CaZn5", "space_group": "P6/mmm", "share_of_atoms": 0.667, "formation_energy_eV_per_atom": -0.263, "structure_is_from": "the Materials Project"}, {"formula": "CaZnIn", "space_group": "Pnma", "share_of_atoms": 0.333, "formation_energy_eV_per_atom": -0.47, "structure_is_from": "OQMD"}], "energy_above_that_mixture_meV_per_atom": 56}, "notes_on_the_results": {"notes": ["No lower state came from starting with parallel spins."]}, "run_times": {"relaxation_and_ground_state": ["The learned potential PET-MAD, first guess at the structure, which DFT may not use (9 atoms): 16 s on 4 vCPUs (Intel Xeon).", "r²SCAN single point, 5 runs (9 atoms): from 6 s (180 k-points, light settings) to 18 s (600 k-points) on 4 vCPUs (AMD EPYC), summing to 52 s.", "r²SCAN relaxation, 2 runs (9 atoms, 5 steps): 7 s (288 k-points) and 8 s (600 k-points) on 16 vCPUs (AMD EPYC).", "r²SCAN single point with band energies (9 atoms, 336 k-points, bands at 189 k-points): 15 s on 16 vCPUs (Intel Xeon).", "Together these used 13 vCPU-minutes."]}}